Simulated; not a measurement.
{"formula": "NaLa2TaO6", "space_group": "P2_1/c", "property": "electronic permittivity and Born charges", "method": {"name": "HSE06 perturbation theory, with the ions held, on the structure from r²SCAN", "program": "dft", "known_error": "In our tests of HSE06 on 19 crystals without moments, the electronic permittivity was typically 2% from the measured one, and at worst 35% too low."}, "notes": ["The indices and the reflectance, at normal incidence, hold well below the gap and above the vibrations, and the polarisability is by Clausius and Mossotti's relation. A single permittivity is a mean over directions, and the single index and the reflectance follow from the mean electronic permittivity. The principal indices are listed lowest first, and the birefringence is their spread.", "Tensors have x along a and y in the plane of a and b, and a Born tensor is that of the atom at its site's listed position, with a row for each direction of the field. An element's sites are numbered in the structure's order.", "The structure's stability wasn't tested in HSE06.", "The values leave out spin–orbit coupling.", "The remaining notes are on the crystal's structure and ground state.", "In a wide-gap oxide of Ti, V, Nb, Ta, Mo or W, the gap in r²SCAN is typically 0 to 15% below the measured edge of absorption, by our tests."], "structure": {"cell": {"a": 5.692, "b": 5.975, "c": 9.882, "beta": 124.32}, "sites": [["Na", "2a", 0, 0, 0], ["La", "4e", 0.2293, 0.0587, 0.7456], ["Ta", "2d", 0.5, 0, 0.5], ["O", "4e", 0.1634, 0.1753, 0.4489], ["O", "4e", 0.2615, 0.7226, 0.4304], ["O", "4e", 0.3884, 0.0521, 0.2718]], "relaxed_in": "r²SCAN", "starting_structure": "a calculated one from the Materials Project"}, "values": {"electronic_permittivity": 3.95, "refractive_index": 1.99, "principal_refractive_indices": [1.956, 1.993, 2.014], "birefringence": 0.058, "reflectance_below_the_gap": 0.109, "electronic_polarisability_Å3_per_formula_unit": 16.4, "electronic_permittivity_tensor": [[4.03, 0, 0.08], [0, 3.97, 0], [0.08, 0, 3.86]], "born_charges_e": [{"site": "Na", "mean": 1.18, "tensor": [[1.15, 0.06, -0.07], [-0.02, 1.21, 0.04], [0.04, 0.05, 1.17]]}, {"site": "La", "mean": 4.12, "tensor": [[4.31, 0.28, 0.28], [0.13, 4.24, 0.04], [-0.12, 0.41, 3.81]]}, {"site": "Ta", "mean": 5.9, "tensor": [[6.07, 0.05, -0.36], [0.8, 5.76, -0.26], [0.77, 0.2, 5.88]]}, {"site": "O1", "mean": -2.51, "tensor": [[-3.12, 0.24, -0.38], [0.21, -2.14, 0.22], [-0.48, 0.09, -2.26]]}, {"site": "O2", "mean": -2.57, "tensor": [[-2.12, -0.28, -0.43], [-0.32, -3.34, -0.77], [-0.47, -0.82, -2.24]]}, {"site": "O3", "mean": -2.59, "tensor": [[-2.68, 0.42, 0.75], [0.38, -2.24, 0.46], [0.67, 0.44, -2.84]]}]}, "ground_state": {"method": "r²SCAN", "program": "dft", "energy_above_hull_meV_per_atom": 0, "magnetic_order": "none"}, "run_times": {"this_property": ["HSE06 single point (20 atoms, 12 k-points): 11 s on 16 vCPUs (AMD EPYC).", "HSE06 DFPT permittivity and Born charges with their ground state (20 atoms, 12 k-points, further k-points of its own for the field's response): 73 s on 16 vCPUs (AMD EPYC).", "Together these used 22 vCPU-minutes."]}}